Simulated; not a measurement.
{"series": "ZrO2 with n Si on cation sites, in a cell of 32 formula units, with the dopants filling adjacent cation planes in turn, normal to the polar phase's c axis, stress-free", "what_changes": "the number n", "about": "These values are gathered from the members' own records, and the series may have further members that aren't given here. A pair of members is compared in the methods that have both. The methods disagree on it if two put it in opposite orders, each by more than any stated margin, and it's otherwise too close to tell if one is within that margin. Signs are counted likewise. A percentage is null where the mean size is within the margin. Agreement between methods doesn't show that they're right.", "quantities": [{"quantity": "the monoclinic (P2₁/c) phase's energy over the polar phase's, in meV per formula unit"}, {"quantity": "the tetragonal (P4₂/nmc) phase's energy over the polar phase's, in meV per formula unit"}, {"quantity": "the polar phase's gap, in eV", "methods_and_checks": ["DFT, from structures that the learned potential PET-MAD proposed. Each semilocal functional has its own relaxations, and any other method is a single point on those of r²SCAN+rVV10. The gap counts a defect's level. The nearest checks against measurements follow. The HSE06 gap, against a film of Hf0.5Zr0.5O2: 6% too high on 1 value (mark 10%). This met our marks."], "agreement": {"margin": 0.03, "all methods": {"on_each_pair's_order": {"agree": 1, "disagree": 0}}}}, {"quantity": "the barrier to uniform reversal by the tetragonal structure, in meV per formula unit"}, {"quantity": "the barrier to uniform reversal across the cation planes, in meV per formula unit"}, {"quantity": "the barrier on the lowest free path found, in meV per formula unit"}, {"quantity": "the polarisation that reverses by the tetragonal structure, in μC/cm²", "methods_and_checks": ["DFT, from structures that the learned potential PET-MAD proposed. Each semilocal functional has its own relaxations, and any other method is a single point on those of r²SCAN+rVV10. The nearest checks against measurements follow, for r²SCAN+rVV10. The polarisation by the tetragonal route, against spontaneous ones inferred from Y-doped HfO2 films: 12% off on 3 values (mark 20%). This met our marks. That polarisation, against √3 times the remanent one of (111) HfO2 films with Ce, Y or Zr: 2.1 times as large on 5 values (mark 20%); the changes are 46% off; 2 of 2 go the right way. This missed our marks. A remanent value counts only the part of a film that is polar and switches."], "agreement": {"margin": 0.3, "all methods": {"on_each_pair's_order": {"agree": 1, "disagree": 0}}}}, {"quantity": "the polarisation that reverses across the cation planes, in μC/cm²", "methods_and_checks": ["DFT, from structures that the learned potential PET-MAD proposed. Each semilocal functional has its own relaxations, and any other method is a single point on those of r²SCAN+rVV10. The nearest checks against measurements follow, for r²SCAN+rVV10. The polarisation by the tetragonal route, against spontaneous ones inferred from Y-doped HfO2 films: 12% off on 3 values (mark 20%). This met our marks. That polarisation, against √3 times the remanent one of (111) HfO2 films with Ce, Y or Zr: 2.1 times as large on 5 values (mark 20%); the changes are 46% off; 2 of 2 go the right way. This missed our marks. A remanent value counts only the part of a film that is polar and switches."], "agreement": {"margin": 0.3, "all methods": {"on_each_pair's_order": {"agree": 1, "disagree": 0}}}}]}